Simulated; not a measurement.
{"material": "amorphous Zr₅₈La₄₂ oxide", "family": "optical oxide films and glasses", "design": {"base": "Zr", "second": "La", "second_percent": 42, "third": null, "third_percent": 0, "fourth": null, "fourth_percent": 0}, "nominal_atomic_percent": {"La": 15.05, "O": 64.16, "Zr": 20.79}, "method": "One cell of this glass, which learned potentials quenched from the melt and DFT then relaxed. One cell's values scatter about the glass's. Springs kept the hot anions from pairing. So fast a quench leaves more disorder than a real glass has, and the composition may really crystallise or unmix. VASP then calculated the cells in r²SCAN+rVV10 at one k-point, without spin. A learned potential proposes how the ions follow a strain or a field, and directions in which it slides are pinned. That can leave one cell's modulus a fifth too high. The moduli are Voigt's averages, an upper bound. Neighbours are counted within 1.32 times the cation's usual distance to its three nearest anions, and their means are over the cations. The mean bond length averages each kind of bond's median. The formation energy is from the elements' crystals and molecules, with no correction. The electrons' responses are plain r²SCAN's. The spectrum is of independent electrons on a finer mesh, with the empty bands raised by HSE06's shift. Tauc's line is fitted where α is 30,000 to 200,000 per cm, and no gap is given where it ends well below the cells' lowest transitions. The index is at 633 nm, from ε∞ in a finite field, with that spectrum's dispersion.", "check_against_measurements": {"summary": "Against measurements on dense films and bulk glasses of oxides and oxynitrides, this method's mean error, and its root-mean-square error in a change, were: density 1% low and 5% (45 cases); Young's modulus 18% low and 21% (29 cases); index 1% high and 3% (34 cases); dielectric constant κ 3% low and 37% (76 cases); Tauc gap 13% low and 23% (31 cases, and 1 with no value). Over amorphous materials of all sorts, they were 1% high and 2% for 50 bond lengths, and 1% high and 13% for 53 coordination numbers. No formation energy or thermal conductivity was compared.", "properties": {"density": {"bar": "met", "least_change_taken_as_resolved": "12%"}, "Young's modulus": {"bar": "missed, with an error in a change of 21% (23% among films), against a bar of 11% and 64% for predicting no change", "least_change_taken_as_resolved": "26%"}, "refractive index": {"bar": "missed, with an error in a change of 4.1% among films, against a bar of 3.5% and 19% for predicting no change", "least_change_taken_as_resolved": "7%"}, "dielectric constant κ": {"bar": "missed, with an error in a change of 37% (45% among films), against a bar of 15% and 90% for predicting no change", "least_change_taken_as_resolved": "57%"}, "Tauc gap": {"bar": "missed, with an error in a change of 23%, against a bar of 9% and 39% for predicting no change", "least_change_taken_as_resolved": "26%"}, "mean bond length": {"bar": "missed, with an error in a change of 2.7% among films, against a bar of 2% and 22% for predicting no change", "least_change_taken_as_resolved": "4%"}, "mean coordination number": {"bar": "missed, with an error in a change of 13% (15% among films), against a bar of 10% and 69% for predicting no change", "least_change_taken_as_resolved": "17%"}}}, "known_limit": "In the comparison with measurements, five of nine films with much La or Zr had a calculated κ of 1.6 to 1.8 times the measured one, though two of LaLuO₃ had a third too little. So a rise in κ that comes from adding either may not be real.", "atoms_in_the_cell": {"La": 16, "O": 66, "Zr": 21}, "density_g_per_cm3": 5.904, "youngs_modulus_gpa": 96.209, "mean_coordination": 6.649, "mean_bond_length_angstrom": 2.286, "formation_energy_ev_per_atom": -3.741, "static_dielectric_constant": 24.21, "refractive_index": 2.132, "tauc_gap_ev": 5.341, "bulk_modulus_gpa": 98.322, "shear_modulus_gpa": 35.982, "electronic_dielectric_constant": 4.4, "hse06_gap_between_levels_at_gamma_ev": 5.211, "failures": [], "structure_from_the_learned_potential": {"cubic_cell_side_angstrom": 11.368, "positions_angstrom": {"La": [[3.482, 3.272, 4.15], [1.401, 10.98, 2.497], [8.723, 4.039, 0.18], [2.819, 7.291, 7.898], [6.745, 9.249, 2.006], [4.34, 1.673, 0.955], [3.577, 3.76, 8.087], [8.939, 11.118, 4.784], [0.343, 5.604, 5.262], [6.862, 1.759, 9.318], [0.337, 2.033, 5.5], [0.195, 4.639, 9.175], [5.753, 5.435, 2.008], [9.751, 11.225, 0.756], [3.243, 7.716, 4.042], [5.851, 9.158, 6.533]], "O": [[0.702, 10.827, 0.111], [5.811, 0.077, 2.103], [5.182, 1.862, 7.768], [3.849, 10.256, 7.732], [5.56, 5.082, 8.739], [0.624, 11.028, 8.88], [10.72, 2.811, 7.623], [8.508, 3.576, 9.229], [8.104, 8.998, 4.017], [9.83, 5.756, 7.597], [0.804, 8.43, 8.276], [1.804, 8.311, 5.857], [3.309, 0.91, 3.033], [6.664, 0.127, 5.262], [8.169, 9.402, 0.156], [10.209, 5.746, 10.852], [9.458, 6.475, 4.922], [10.1, 3.923, 5.387], [7.444, 4.203, 5.894], [6.721, 2.199, 0.369], [5.743, 2.267, 3.614], [3.528, 0.113, 10.685], [8.214, 9.406, 7.299], [7.09, 7.067, 6.481], [11.299, 2.125, 10.056], [1.604, 5.34, 7.176], [4.939, 3.87, 6.012], [2.323, 5.429, 9.667], [10.012, 9.074, 9.809], [4.744, 9.541, 4.455], [5.231, 9.023, 11.367], [0.846, 4.392, 0.647], [9.657, 2.162, 1.265], [10.377, 8.769, 5.76], [0.408, 7.033, 3.341], [1.732, 11.219, 5.895], [10.647, 9.907, 2.992], [4.327, 5.542, 4.018], [3.12, 2.93, 10.602], [9.424, 7.304, 1.8], [2.727, 8.695, 10.271], [7.402, 6.171, 0.083], [2.264, 6.449, 1.349], [6.314, 10.717, 9.247], [2.387, 2.653, 6.176], [4.4, 1.237, 5.482], [5.083, 8.074, 8.779], [4.517, 6.169, 11.266], [8.293, 2.281, 4.227], [10.243, 4.682, 2.464], [1.526, 1.738, 1.111], [3.969, 3.879, 1.675], [1.143, 3.731, 3.753], [11.253, 1.277, 3.355], [4.471, 7.189, 6.116], [7.886, 7.62, 9.359], [4.996, 7.634, 2.254], [2.344, 1.68, 8.523], [2.751, 9.155, 2.126], [7.016, 5.804, 3.935], [8.325, 0.018, 2.488], [7.631, 3.913, 2.249], [0.06, 7.89, 0.224], [8.909, 0.292, 9.634], [7.963, 1.917, 7.161], [10.529, 0.114, 6.654]], "Zr": [[6.03, 6.592, 9.835], [6.352, 2.192, 5.841], [9.193, 7.507, 11.101], [2.845, 4.759, 0.17], [8.975, 7.43, 6.735], [4.935, 0.077, 3.927], [0.15, 6.231, 1.475], [0.576, 9.695, 6.695], [0.68, 9.221, 10.178], [3.599, 7.99, 0.756], [9.905, 8.148, 3.589], [7.378, 1.815, 2.419], [8.615, 4.474, 3.989], [8.085, 9.705, 9.283], [5.781, 5.671, 5.541], [8.934, 3.809, 7.234], [1.693, 1.189, 10.424], [10.467, 0.984, 8.535], [0.119, 2.895, 2.126], [4.458, 9.939, 9.73], [3.205, 0.71, 7.009]]}}, "structure_relaxed_by_dft": {"cubic_cell_side_angstrom": 11.347, "positions_angstrom": {"La": [[3.523, 3.304, 4.139], [1.359, 10.952, 2.536], [8.705, 4.038, 0.134], [2.906, 7.29, 7.917], [6.766, 9.298, 2.015], [4.292, 1.654, 0.961], [3.517, 3.759, 8.084], [9.111, 11.14, 4.595], [0.335, 5.64, 5.305], [6.747, 1.749, 9.235], [0.43, 2.073, 5.617], [0.213, 4.773, 9.111], [5.782, 5.454, 1.977], [9.775, 0.013, 0.475], [3.245, 7.701, 4.036], [5.869, 9.174, 6.494]], "O": [[0.717, 10.746, 0.105], [5.797, 0.137, 2.097], [4.674, 1.754, 8.296], [3.728, 10.129, 7.738], [5.415, 5.214, 8.496], [0.553, 10.776, 8.734], [10.631, 2.803, 7.752], [8.255, 3.691, 9.183], [8.133, 9.002, 3.975], [9.884, 5.717, 7.591], [0.778, 8.22, 8.273], [1.839, 8.236, 5.872], [3.286, 0.958, 3.109], [6.819, 0.164, 4.942], [8.063, 9.325, 0.08], [10.198, 5.711, 10.828], [9.433, 6.447, 4.933], [10.097, 3.879, 5.404], [7.503, 4.26, 5.836], [6.707, 2.182, 0.32], [5.703, 2.306, 3.512], [3.423, 0.149, 10.649], [8.182, 9.387, 7.296], [7.103, 7.066, 6.46], [11.005, 1.744, 10.259], [1.648, 5.256, 7.15], [5.065, 3.758, 5.985], [2.323, 5.484, 9.661], [9.978, 9.104, 9.858], [4.784, 9.519, 4.406], [5.171, 9.196, 0.066], [0.858, 4.383, 0.718], [9.593, 2.217, 1.356], [10.383, 8.671, 5.834], [0.463, 7.022, 3.367], [1.766, 11.171, 5.887], [10.724, 9.87, 3.192], [4.326, 5.531, 4.046], [2.92, 2.93, 10.58], [9.463, 7.31, 1.806], [2.762, 8.66, 10.224], [7.408, 6.178, 0.053], [2.293, 6.461, 1.35], [6.261, 10.715, 9.129], [2.569, 2.571, 6.163], [4.654, 1.062, 5.716], [5.218, 8.126, 8.825], [4.558, 6.185, 11.18], [8.243, 2.338, 4.171], [10.255, 4.715, 2.529], [1.437, 1.714, 1.194], [4.007, 3.879, 1.604], [1.176, 3.726, 3.826], [11.181, 1.303, 3.492], [4.504, 7.207, 6.115], [8.015, 7.501, 9.212], [5.021, 7.634, 2.229], [1.848, 1.669, 8.438], [2.75, 9.159, 2.132], [7.003, 5.833, 3.926], [8.369, 0.015, 2.276], [7.625, 3.948, 2.212], [0.079, 7.812, 0.185], [8.817, 0.246, 9.498], [7.848, 1.952, 7.103], [10.531, 0.123, 6.555]], "Zr": [[6.092, 6.55, 9.73], [6.547, 2.233, 5.525], [9.215, 7.505, 11.085], [2.836, 4.796, 0.179], [8.96, 7.445, 6.853], [4.919, 0.087, 3.947], [0.171, 6.226, 1.507], [0.622, 9.642, 6.717], [0.695, 9.133, 10.121], [3.635, 8.022, 0.753], [9.893, 8.093, 3.641], [7.388, 1.8, 2.309], [8.638, 4.547, 3.966], [7.998, 9.651, 9.283], [5.795, 5.656, 5.566], [8.897, 3.82, 7.25], [1.624, 1.225, 10.447], [10.464, 0.88, 8.465], [0.096, 2.903, 2.227], [4.421, 9.988, 9.71], [3.193, 0.715, 7.114]]}}, "run_times": ["melt and quench on the learned potential PET-MAD-S 1.6, 6 runs (98 to 103 atoms): 8,258 to 15,128 s each on 4 vCPUs (AMD EPYC).", "r²SCAN+rVV10 relaxation in VASP, 6 runs (98 to 103 atoms): 631 to 994 s each on 16 vCPUs (AMD EPYC, Intel Xeon).", "r²SCAN response to a field in VASP, 4 runs (98 to 103 atoms): 1,781 to 3,157 s each on 16 vCPUs (AMD EPYC, Intel Xeon).", "r²SCAN+rVV10 force constants in VASP, 4 runs (98 to 103 atoms): 882 to 1,643 s each on 16 vCPUs (AMD EPYC, Intel Xeon).", "r²SCAN+rVV10 elastic constants in VASP, 6 runs (98 to 103 atoms): 1,070 to 3,351 s each on 16 vCPUs (AMD EPYC, Intel Xeon).", "HSE06 levels in VASP, 4 runs (98 to 103 atoms): 393 to 617 s each on 16 vCPUs (AMD EPYC, Intel Xeon).", "r²SCAN optical spectrum in VASP, 4 runs (98 to 103 atoms): 985 to 1,576 s each on 16 vCPUs (AMD EPYC, Intel Xeon).", "r²SCAN response to a field in VASP (again, by damped steps, as the Born charges had missed their sum rule) (98 atoms): 6,436 s on 16 vCPUs (AMD EPYC)."]}